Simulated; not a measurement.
{"step": "HCOOH* → COOH* + H*", "covered_by": "(Cp)*, 3 in the cell, or 1.9 a nm²", "abbreviations": {"Cp": "cyclopentadienyl, C5H5"}, "face": "Ir(111)", "about": "Part of a network of reactions for the thermal atomic layer deposition of Ir on itself. The slab was cut from the crystal at rev-vdW-DF2's lattice (a = 3.859 Å), and is 11.1 Å thick, with its lowest 67% of atoms held. In rev-vdW-DF2's tests of this slab with Cl, CO and an adatom, a finer k-mesh than the energies' moved an energy of adsorption by up to 0.02 eV (1.0%), a wider cell (where the site was the same) by 0.05 eV (2.3%), and more held layers by 0.06 eV (2.9%), where the percentages are of those energies' mean size.", "method": "Plane-wave PAW DFT in our DFT code. rev-vdW-DF2 made the structures and vibrations, from starts that learned potentials proposed, and r²SCAN+rVV10, optB88-vdW and RPBE are single points on those structures. optB88-vdW is close kin to rev-vdW-DF2, so their agreement shows little. RPBE has no dispersion, so it binds large fragments too weakly, to the slab and to each other. A star marks what is adsorbed. Energies are electronic, with no zero-point energy unless they say so. PET-MAD ran with D3 dispersion. The slab is Ir150, with its lowest 100 atoms held, in a cell of 1.61 nm² by 27.5 Å, with a dipole correction. Its k-mesh is 2×2 shifted for structures and 3×3 shifted for energies, which are extrapolated from a Gaussian smearing of 0.2 eV. Each energy had a search for lower electronic states. rev-vdW-DF2's also tested for a magnet, and the other methods have spin only where it found one. In a bond or a structure the slab's atoms are marked (s) and the layer's (l), and z is from the slab's highest atom under the layer alone. Atoms count as bonded within 1.22 times the sum of their covalent radii plus 0.1 Å, and hollows of different stacking aren't told apart. Wavenumbers are with the slab held still, so by the reduced mass the stretch of a bond to one of its atoms is too low, by up to about half where that atom is much the lighter. The layer is held still too, so the stretch of a heavy atom's bond to one of its light atoms can be several times too low. The layer's copies are spectators, and whatever the equation names is added to them. Every structure has that same count, which stay whole on the slab but are arranged anew, and its energy is taken against the layer alone, as its own search arranged it, which needn't be the lowest way. What is added can squeeze the spectators into the rest of a small cell, which can cost more than on a wide face at this coverage. Only a metal atom that is added, bare or in a complex, may bond to spectators, and not if one of its ligands is their like. Any other bond to one counts as another species, and so as another step. Whether such a layer would form, or last at a process's temperature, isn't tested here. Each reactant and product is at its lowest found, in a cell of its own with the whole layer.", "the_layer_alone_in_rev-vdW-DF2": {"copies_by_their_bonds": {"C to 1 Ir (×5)": 3}}, "search": "The learned potential PET-MAD began 18 scans and 40 guesses with the bonds half made, tried tops in 112 further arrangements of the spectators, and refined the lowest. DFT tried 3 of its lowest paths, and a lower one may exist. Moves between sites, of the spectators too, are taken to be faster than the step.", "known_errors": ["Against 15 barriers of small molecules on Ru, Rh, Ir and NiAl, derived from measurements (three are those of functionals that match molecular beams, one of them RPBE), the mean absolute error was 0.41 eV (46% of the mean size) in rev-vdW-DF2, 0.50 (55%) in r²SCAN+rVV10, 0.35 (39%) in optB88-vdW and 0.16 (18%) in RPBE. On average rev-vdW-DF2 put the 7 from the gas 0.56 eV (77%) too low, the 5 splittings on the surface 0.29 eV (31%) too low and the 3 recombinations 0.28 eV (22%) too high. In rev-vdW-DF2, 29 differences between them of over 0.2 eV (0.87 on average) were 58% off, and 86% had the right sign. So rev-vdW-DF2 missed our pass mark (0.2 eV and 25%, with differences under 50% off and 85% right in sign). RPBE met it. Trends between faces are barely tested. No measured case had a halogen, a precursor or a large ligand, or was on Mo or a silicide.", "That check is of clean faces. Among spectators only two values were checked, water's binding among O on Ru and CO's barrier to burning among O on Rh (with 0.44 of a layer, against the measured 0.5), and the mean absolute error was 0.18 eV (20% of the mean size) in rev-vdW-DF2, 0.33 (37%) in r²SCAN+rVV10, 0.18 (21%) in optB88-vdW and 0.27 (30%) in RPBE. These are too few for a pass.", "A lower arrangement may exist. A fragment that is no step's reactant has seldom had such a start.", "Of 161 random states and tops on covered faces, a search twice as long from another seed found one lower by over 0.1 eV for 29 (18%), by 1.12 eV at most, and only a higher one for 25. It found one for 1 of the 2 that had none.", "In 14 random cases with no spin in the narrower cells, VASP's r²SCAN+rVV10 gave the saddles' heights over their two ends within 0.008 eV of this program's on average (1.0% of their mean size), and 0.04 eV at worst."], "outcome": "The top is a saddle that was converged on DFT's forces, with a negative curvature along its mode. DFT relaxations from its two sides gave the structures before and after it. Those could stop at 0.05 eV/Å, so either may be a shelf and no true minimum.", "top_above_the_reactants_eV": {"covered": {"rev-vdW-DF2": 0.48, "r²SCAN+rVV10": 0.5, "optB88-vdW": 0.5, "RPBE": 0.32, "range": "0.18 eV, 40% of their mean size (0.02 eV without RPBE)"}, "clean": {"rev-vdW-DF2": 0.65, "r²SCAN+rVV10": 0.65, "optB88-vdW": 0.7, "RPBE": 0.82}}, "top_above_the_free_molecule_eV": {"covered": {"rev-vdW-DF2": -0.12, "r²SCAN+rVV10": -0.32, "optB88-vdW": -0.12, "RPBE": 0.61, "range": "0.93 eV, 318% of their mean size (0.20 eV without RPBE)", "signs": "differ, but only by RPBE's"}, "clean": {"rev-vdW-DF2": -0.09, "r²SCAN+rVV10": -0.31, "optB88-vdW": -0.05, "RPBE": 0.76}}, "top_above_the_products_eV": {"covered": {"rev-vdW-DF2": 1.34, "r²SCAN+rVV10": 1.53, "optB88-vdW": 1.32, "RPBE": 1.08, "range": "0.45 eV, 34% of their mean size (0.21 eV without RPBE)"}, "clean": {"rev-vdW-DF2": 1.35, "r²SCAN+rVV10": 1.52, "optB88-vdW": 1.34, "RPBE": 1.37}}, "reaction_energy_eV": {"covered": {"rev-vdW-DF2": -0.86, "r²SCAN+rVV10": -1.03, "optB88-vdW": -0.82, "RPBE": -0.76, "range": "0.27 eV, 31% of their mean size (0.21 eV without RPBE)", "signs": "agree"}, "clean": {"rev-vdW-DF2": -0.7, "r²SCAN+rVV10": -0.87, "optB88-vdW": -0.64, "RPBE": -0.56}}, "rise_of_the_top_from_the_clean_face_eV": {"rev-vdW-DF2": -0.03, "r²SCAN+rVV10": -0.01, "optB88-vdW": -0.07, "RPBE": -0.15, "range": "0.14 eV, of values near zero (0.06 eV without RPBE)", "signs": "too near zero to tell"}, "rates": {"about": "By transition-state theory, at kT/h over the highest in free energy of the top and the two sides, with no tunnelling, diffusion or count of equivalent paths. Where two fragments meet, a constant is per site, and is to be multiplied by both coverages. The adsorbate's atoms vibrate harmonically on a rigid slab, with imaginary modes and those under 50 cm⁻¹ raised to that, which understates the entropy of what is loosely bound. They leave out the layer's own vibrations and the entropy of its arrangements.", "°C": [200, 300, 400], "forward": {"rev-vdW-DF2_zero_point_change_to_the_top_eV": -0.08, "rev-vdW-DF2_prefactor_over_the_top_at_300_°C_per_s": "4.7e+12", "log10_rate_constant_per_s": {"rev-vdW-DF2": [8.4, 9.2, 9.7], "r²SCAN+rVV10": [8.2, 9.0, 9.5], "optB88-vdW": [8.1, 8.9, 9.5], "RPBE": [10.1, 10.5, 10.9], "range": [2.0, 1.6, 1.4], "range_without_RPBE": [0.3, 0.3, 0.2]}}, "backward": {"rev-vdW-DF2_zero_point_change_to_the_top_eV": -0.02, "rev-vdW-DF2_prefactor_over_the_top_at_300_°C_per_s": "2.9e+13", "log10_rate_constant_per_s": {"rev-vdW-DF2": [-0.6, 1.9, 3.6], "r²SCAN+rVV10": [-2.6, 0.2, 2.2], "optB88-vdW": [-0.4, 2.0, 3.7], "RPBE": [2.1, 4.1, 5.5], "range": [4.7, 3.9, 3.3], "range_without_RPBE": [2.2, 1.8, 1.5]}}, "from_the_gas": {"about": "Of an ideal gas that is trapped at every collision, and then either leaves or takes this step, on 15 sites a nm². It assumes a free way to where the path begins, which may be a ready hole in the layer, so the real chance may be orders of magnitude lower.", "collisions_per_site_and_s_at_10_Pa": [12000.0, 11000.0, 10000.0], "log10_chance_per_collision_if_the_way_in_is_free": {"rev-vdW-DF2": [-2.0, -2.3, -2.4], "r²SCAN+rVV10": [-0.3, -0.6, -1.0], "optB88-vdW": [-2.0, -2.3, -2.4], "RPBE": [-9.8, -8.7, -7.9], "range": [9.5, 8.1, 6.9], "range_without_RPBE": [1.7, 1.7, 1.4]}}}, "in_rev-vdW-DF2": {"apart": {"HCOOH*": "O to 1 Ir", "H*": "H to 1 Ir", "COOH*": "O to 1 Ir; C to 1 Ir"}, "along_the_path": {"before": {"eV_against_the_top_on_the_structures_mesh": -0.35, "parting_C2–H3_Å": 1.13, "bonded": "no bond to the slab"}, "top": {"eV_against_the_top_on_the_structures_mesh": 0.0, "parting_C2–H3_Å": 1.27, "bonded": "C to 1 Ir; H to 1 Ir"}, "after": {"eV_against_the_top_on_the_structures_mesh": -1.03, "parting_C2–H3_Å": 2.69, "bonded": "O to 1 Ir; C to 1 Ir; H to 3 Ir"}}, "at_the_top": {"bonds_to_the_slab_Å": {"C2–Ir(s)": [2.42], "H3–Ir(s)": [1.75]}, "own_bonds_Å": {"O1–C2": 1.21, "C2–H3": 1.27, "C2–O4": 1.34, "O4–H5": 1.0}, "bader_charge_e": -0.1, "bader_charges_e": {"O1": -1.11, "C2": 1.51, "H3": 0.03, "O4": -1.08, "H5": 0.55}, "work_function_eV": {"the_layer_alone": 4.04, "with_it": 4.3}, "wavenumbers_cm-1": "199i 45 65 94 233 347 595 624 900 1040 1244 1308 1549 1735 3098", "to_the_nearest_spectators_Å": ["O1–H(l) 2.48", "H5–H(l) 3.06", "O1–H(l) 3.17"], "structure_Å": "O1 0.00 0.00 2.93; C2 -0.54 0.89 2.31; H3 0.18 1.63 1.57; O4 -1.63 1.53 2.73; H5 -1.93 2.14 1.99; Ir(s) -0.24 1.19 -0.07; H(l) 2.25 0.98 2.55; H(l) -3.65 4.64 2.41; H(l) -2.16 -2.26 2.40"}}, "notes": ["Some of the clean face's values are from a cell of another width.", "In RPBE the reactant lies above the free molecule at this structure, so barriers and rates from that state mean little there."], "doubts": ["The barrier to getting through the layer from the gas has no estimate here, and may be what limits this step."], "run_times": ["a search for a fragment's layers with the learned potential PET-MAD (230 atoms): 4,885 s on 16 vCPUs (AMD EPYC).", "anneals by molecular dynamics, and relaxations with a learned potential, and not DFT (180 atoms): 146 s on one shared H100.", "relaxations with a learned potential, and not DFT (180 atoms): 1 s on one shared H100.", "rev-vdW-DF2 relaxation of a slab in our DFT code, 4 runs (180 atoms): 257 to 403 s each on 16 vCPUs (AMD EPYC, Intel Xeon).", "a run of our DFT code that needed more memory, 3 runs (180 to 185 atoms): 244 to 474 s each on 16 vCPUs (AMD EPYC, Intel Xeon).", "rev-vdW-DF2 single point on a slab in our DFT code, with a search for lower electronic states, 3 runs (180 to 185 atoms): 668 to 957 s each on 32 vCPUs (AMD EPYC, Intel Xeon).", "a search for a fragment's poses with the learned potential PET-MAD (155 atoms): 1,364 s on 16 vCPUs (AMD EPYC).", "a search for a step's saddles with the learned potential PET-MAD, 2 runs (155 to 185 atoms): 1,966 to 4,344 s each on 16 vCPUs (Intel Xeon).", "a search for a fragment's poses among spectators with the learned potential PET-MAD (185 atoms): 731 s on 16 vCPUs (AMD EPYC).", "rev-vdW-DF2 search for a saddle and its ends in our DFT code, with the learned potential PET-MAD choosing the steps (185 atoms): 6,332 s on 16 vCPUs (Intel Xeon).", "r²SCAN+rVV10 single point on a slab in our DFT code, with a search for lower electronic states, 2 runs (180 to 185 atoms): 1,218 to 1,964 s each on 16 vCPUs (Intel Xeon).", "optB88-vdW single point on a slab in our DFT code, with a search for lower electronic states, 2 runs (180 to 185 atoms): 348 to 444 s each on 16 vCPUs (Intel Xeon).", "RPBE single point on a slab in our DFT code, with a search for lower electronic states, 2 runs (180 to 185 atoms): 482 to 559 s each on 16 vCPUs (Intel Xeon).", "rev-vdW-DF2 single point on a slab in our DFT code, with a search for lower electronic states (180 atoms): 213 s on 16 vCPUs (Intel Xeon).", "rev-vdW-DF2 force constants of an adsorbate by finite differences in our DFT code (185 atoms): 1,903 s on 16 vCPUs (AMD EPYC)."]}